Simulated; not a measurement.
{"material": "amorphous Ge₃₈Se₃₄Te₂₈", "family": "selector and phase-change alloys", "design": {"base": "Te", "second": "Se", "second_percent": 34, "third": "Ge", "third_percent": 38, "fourth": null, "fourth_percent": 0}, "nominal_atomic_percent": {"Ge": 38.0, "Se": 34.0, "Te": 28.0}, "method": "One cell of this glass, which learned potentials quenched from the melt and DFT then relaxed. One cell's values scatter about the glass's. The melts were cooled under a load, which was chosen to bring six trial glasses near their measured densities. So fast a quench leaves more disorder than a real glass has, and the composition may really crystallise or unmix. VASP then calculated the cells in r²SCAN+rVV10 at one k-point, without spin. A cell counts as relaxed if no force is over 0.15 eV/Å. A learned potential proposes how the ions follow a strain or a field, and directions in which it slides are pinned. That can leave one cell's modulus a fifth too high. The moduli are Voigt's averages, an upper bound. Neighbours are counted within 0.4 Å of the sum of their covalent radii but not across four-membered rings, and their means are over the atoms. The mean bond length averages each kind of bond's median. The formation energy is from the elements' crystals and molecules, whose runs had their own cutoff and k-meshes, with no correction. The electrons' responses are plain r²SCAN's. The spectrum is of independent electrons on a finer mesh, with the empty bands raised by HSE06's shift. Tauc's line is fitted where α is 100,000 to 400,000 per cm. The index is at 1550 nm, from that spectrum alone. The index leaves out the defects' absorption, below the Tauc gap or under 0.25 eV in r²SCAN. A nearly gapless cell's index can be a fifth from the others'.", "check_against_measurements": {"summary": "Against measurements on chalcogenide films and glasses, this method's mean error, and its root-mean-square error in a change, were: density 3% low and 4% (32 cases, and 1 with no value); Young's modulus 14% low and 20% (32 cases); index 7% high and 11% (18 cases); dielectric constant κ 4% high and 24% (8 cases, and 2 with no value); Tauc gap 22% low and 29% (27 cases). Over amorphous materials of all sorts, they were 1% high and 2% for 50 bond lengths, and 1% high and 13% for 53 coordination numbers. Between like materials the Tauc gap did no better than predicting no change. There were too few cases to judge dielectric constant κ. No formation energy or thermal conductivity was compared.", "properties": {"density": {"bar": "met", "least_change_taken_as_resolved": "10%"}, "Young's modulus": {"bar": "missed, with an error in a change of 20%, against a bar of 13% and 44% for predicting no change", "least_change_taken_as_resolved": "22%"}, "refractive index": {"bar": "missed, with an error in a change of 11%, against a bar of 3.5% and 22% for predicting no change", "least_change_taken_as_resolved": "13%"}, "mean bond length": {"bar": "missed, with an error in a change of 2.7% among films, against a bar of 2% and 22% for predicting no change", "least_change_taken_as_resolved": "4%"}, "mean coordination number": {"bar": "missed, with an error in a change of 13% (15% among films), against a bar of 10% and 69% for predicting no change", "least_change_taken_as_resolved": "17%"}}, "failed": {"Tauc gap, between like materials": "an error in a change of 29%, against a bar of 9% and 24% for predicting no change"}}, "atoms_in_the_cell": {"Ge": 38, "Se": 34, "Te": 28}, "density_g_per_cm3": 4.922, "youngs_modulus_gpa": 23.691, "mean_coordination": 2.84, "mean_bond_length_angstrom": 2.541, "formation_energy_ev_per_atom": -0.079, "static_dielectric_constant": 18.94, "refractive_index": 3.563, "tauc_gap_ev": 0.653, "bulk_modulus_gpa": 19.769, "shear_modulus_gpa": 9.11, "electronic_dielectric_constant": 10.879, "hse06_gap_between_levels_at_gamma_ev": 0.934, "failures": [], "structure_from_the_learned_potential": {"cubic_cell_side_angstrom": 14.464, "positions_angstrom": {"Ge": [[12.948, 13.284, 8.887], [10.235, 8.115, 12.756], [4.546, 9.217, 10.145], [10.979, 4.774, 14.346], [1.541, 1.366, 12.188], [10.702, 2.264, 2.262], [3.118, 5.558, 13.845], [12.628, 6.608, 8.42], [6.721, 7.008, 4.622], [12.48, 11.033, 0.537], [8.235, 3.184, 12.424], [1.898, 6.795, 9.402], [13.086, 11.249, 5.583], [0.665, 9.991, 8.366], [8.264, 6.739, 13.331], [9.35, 0.155, 4.263], [1.738, 8.447, 3.931], [3.471, 1.886, 13.804], [6.808, 0.312, 12.641], [7.354, 10.508, 12.567], [4.345, 10.356, 2.043], [1.58, 10.362, 0.461], [1.507, 12.48, 3.566], [9.927, 6.349, 5.96], [4.794, 1.187, 9.78], [8.079, 2.131, 6.61], [1.209, 4.907, 2.492], [2.871, 4.009, 10.495], [13.27, 14.247, 12.48], [2.225, 1.787, 3.964], [3.545, 5.135, 3.16], [4.709, 0.476, 6.252], [10.829, 2.756, 7.783], [6.685, 12.813, 9.902], [8.113, 9.634, 10.34], [13.962, 3.414, 9.446], [9.745, 9.708, 5.262], [9.688, 0.454, 0.558]], "Se": [[2.352, 0.911, 6.163], [0.375, 3.251, 4.024], [3.867, 5.173, 8.798], [10.546, 2.955, 12.842], [8.184, 11.319, 8.706], [10.226, 8.576, 10.431], [8.869, 13.319, 2.343], [9.564, 3.961, 3.614], [9.471, 7.583, 3.962], [11.039, 7.985, 7.266], [1.063, 13.501, 12.324], [5.668, 2.396, 7.227], [3.529, 11.748, 0.27], [8.754, 14.123, 6.491], [4.24, 2.878, 3.394], [1.293, 4.048, 0.281], [4.331, 3.761, 12.389], [14.41, 9.314, 6.169], [12.431, 3.684, 1.4], [7.533, 5.284, 11.593], [11.744, 13.278, 10.957], [6.527, 7.947, 9.714], [13.706, 2.136, 12.153], [8.883, 5.524, 0.813], [7.034, 2.132, 14.238], [0.9, 5.134, 11.17], [0.108, 13.101, 5.375], [0.207, 10.877, 2.366], [5.17, 11.253, 11.272], [7.975, 12.786, 13.321], [0.68, 12.281, 9.068], [2.172, 1.799, 9.809], [11.582, 0.952, 4.075], [4.495, 14.457, 12.236]], "Te": [[14.311, 10.235, 13.055], [5.697, 14.268, 3.977], [1.935, 0.049, 2.061], [6.208, 8.362, 13.803], [7.64, 5.487, 6.778], [4.458, 13.269, 8.302], [2.894, 8.253, 1.329], [7.964, 1.387, 10.551], [11.457, 11.656, 7.553], [6.871, 9.792, 2.067], [11.444, 4.682, 9.784], [5.225, 5.516, 1.215], [13.742, 8.429, 10.006], [9.851, 10.183, 14.202], [2.928, 7.999, 11.674], [3.227, 9.461, 7.862], [7.388, 11.025, 4.626], [13.181, 1.19, 7.676], [3.627, 11.199, 4.424], [12.416, 13.818, 0.436], [14.122, 6.875, 2.971], [6.635, 9.026, 6.399], [11.644, 4.312, 5.503], [14.279, 5.214, 7.03], [12.361, 6.754, 13.365], [7.497, 2.081, 3.911], [3.615, 6.675, 5.183], [11.512, 10.883, 3.596]]}}, "structure_relaxed_by_dft": {"cubic_cell_side_angstrom": 14.49, "positions_angstrom": {"Ge": [[13.0, 13.209, 8.831], [10.245, 8.127, 12.824], [4.683, 9.302, 10.102], [10.97, 4.768, 14.423], [1.383, 1.514, 12.214], [10.712, 2.241, 2.307], [3.111, 5.811, 13.734], [12.728, 6.602, 8.431], [6.747, 6.98, 4.637], [12.486, 11.173, 0.504], [8.148, 3.163, 12.597], [2.034, 6.886, 9.357], [13.205, 11.148, 5.507], [0.849, 10.009, 8.366], [8.264, 6.771, 13.384], [9.447, 0.141, 4.39], [1.624, 8.477, 3.824], [2.857, 2.399, 14.108], [6.61, 0.331, 12.805], [7.454, 10.612, 12.595], [4.371, 10.283, 1.999], [1.58, 10.386, 0.334], [1.568, 12.501, 3.496], [9.95, 6.285, 6.053], [4.699, 1.009, 9.986], [8.084, 2.21, 6.658], [1.149, 4.86, 2.472], [2.919, 4.073, 10.507], [13.203, 14.303, 12.399], [2.334, 1.742, 3.933], [3.479, 5.149, 3.126], [4.75, 0.489, 6.341], [10.822, 2.649, 7.856], [6.724, 12.916, 9.799], [8.231, 9.724, 10.393], [13.984, 3.46, 9.354], [9.761, 9.654, 5.285], [9.645, 0.38, 0.691]], "Se": [[2.39, 0.886, 6.144], [0.385, 3.089, 3.899], [4.054, 5.258, 8.906], [10.471, 2.918, 12.971], [8.309, 11.392, 8.724], [10.329, 8.63, 10.509], [9.124, 13.198, 2.538], [9.568, 3.946, 3.654], [9.389, 7.481, 4.031], [11.131, 7.952, 7.257], [1.0, 13.647, 12.38], [5.69, 2.404, 7.331], [3.607, 11.686, 0.173], [8.891, 14.206, 6.642], [4.306, 2.939, 3.423], [1.124, 4.306, 0.096], [4.228, 3.783, 12.504], [0.093, 9.302, 6.192], [12.427, 3.704, 1.469], [7.493, 5.263, 11.704], [11.775, 13.146, 10.897], [6.669, 7.986, 9.851], [13.539, 2.17, 12.028], [8.874, 5.545, 0.851], [6.912, 2.125, 14.4], [0.918, 5.218, 11.064], [0.046, 13.102, 5.221], [0.216, 11.003, 2.237], [5.274, 11.36, 11.232], [7.858, 12.868, 13.519], [0.76, 12.331, 8.959], [2.172, 1.842, 9.865], [11.669, 0.998, 4.142], [4.337, 14.471, 12.333]], "Te": [[14.28, 10.385, 12.988], [5.763, 14.226, 4.117], [2.233, 0.001, 1.996], [6.235, 8.462, 13.803], [7.644, 5.482, 6.877], [4.427, 13.209, 8.28], [2.819, 8.221, 1.241], [7.783, 1.399, 10.697], [11.489, 11.694, 7.364], [6.92, 9.701, 2.11], [11.467, 4.693, 9.762], [5.128, 5.618, 1.171], [13.912, 8.425, 9.979], [9.868, 10.255, 14.228], [2.959, 8.198, 11.616], [3.433, 9.438, 7.781], [7.417, 11.031, 4.598], [13.224, 1.111, 7.715], [3.635, 11.108, 4.384], [12.38, 13.958, 0.37], [14.067, 6.808, 2.976], [6.728, 9.014, 6.423], [11.634, 4.22, 5.565], [14.27, 5.165, 6.936], [12.351, 6.756, 13.427], [7.554, 1.999, 3.928], [3.45, 6.771, 5.109], [11.792, 10.212, 3.577]]}}, "run_times": ["melt and quench on a learned NEP in LAMMPS, and an anneal on PET-MAD-S 1.6, 6 runs (100 atoms): 947 to 1,739 s each on 4 vCPUs (AMD EPYC).", "r²SCAN+rVV10 relaxation in VASP, 6 runs (100 atoms): 485 to 1,305 s each on 16 vCPUs (AMD EPYC, Intel Xeon).", "r²SCAN response to a field in VASP, 4 runs (100 atoms): 1,260 to 3,205 s each on 16 vCPUs (AMD EPYC, Intel Xeon).", "r²SCAN+rVV10 force constants in VASP, 4 runs (100 atoms): 527 to 1,387 s each on 16 vCPUs (AMD EPYC).", "r²SCAN+rVV10 elastic constants in VASP, 6 runs (100 atoms): 683 to 1,441 s each on 16 vCPUs (AMD EPYC, Intel Xeon).", "HSE06 levels in VASP, 4 runs (100 atoms): 238 to 276 s each on 16 vCPUs (AMD EPYC).", "r²SCAN optical spectrum in VASP, 4 runs (100 atoms): 355 to 691 s each on 16 vCPUs (AMD EPYC, Intel Xeon)."]}